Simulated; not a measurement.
{"formula": "ScAu4Zn3", "space_group": "P4/mmm", "property": "relaxed structure and formation energy", "method": {"name": "r²SCAN", "program": "our DFT code", "known_error": "On alloys and other crystals with few anions or none in our tests, it missed measured formation enthalpies by 0.05 eV per atom and volumes by 1.5% on average. Its competing phases and elements may have used any of our builds. Put on one zero, their energies agreed within 0.13 meV per atom in nine of ten, but about one magnetic run in fifty ended in another state."}, "notes": ["The values with spin–orbit coupling rest on a further run, with no atom moved. All the others leave it out. In our tests on six compounds, our DFT code and VASP differed by 0.01 eV per atom on average in the coupling's effect on the formation energy.", "The hull is built from a list of measured and predicted phases of these elements, in the same method. Most of those were relaxed by a learned potential and then loosely by DFT, which in a few left the potential's cell as it was.", "In our tests the cohesive energies of 22 transition metals missed by 0.4 eV per atom on average, and a compound carries its elements' errors in proportion.", "The states at the Fermi level are averaged over about 0.1 eV.", "A label such as Zn1 counts that element's sites, in the structure's order.", "The formation energy is relative to hcp Sc (ferromagnetic in r²SCAN, unlike the real metal; the moments lower that metal by about 40 meV per Sc atom), fcc Au and hcp Zn.", "Our list of phases has no other structure of this formula, so none was compared."], "structure": {"cell": {"a": 4.507, "c": 6.528}, "sites": [["Sc", "1a", 0, 0, 0], ["Au", "4i", 0, 0.5, 0.2621], ["Zn", "1b", 0, 0, 0.5], ["Zn", "1c", 0.5, 0.5, 0], ["Zn", "1d", 0.5, 0.5, 0.5]], "relaxed_in": "r²SCAN", "before_relaxation": {"source": "a calculated one from the Alexandria database", "space_group": "P4/mmm", "cell": {"a": 4.558, "c": 6.602}, "sites": [["Sc", "1a", 0, 0, 0], ["Au", "4i", 0, 0.5, 0.2605], ["Zn", "1b", 0, 0, 0.5], ["Zn", "1c", 0.5, 0.5, 0], ["Zn", "1d", 0.5, 0.5, 0.5]]}}, "values": {"formation_energy_eV_per_atom": -0.409, "energy_above_hull_meV_per_atom": 50, "cohesive_energy_eV_per_atom": 3.18, "band_gap_eV": 0.0, "states_at_fermi_level_per_eV_per_atom": 0.33, "unenhanced_sommerfeld_coefficient_mJ_per_K2_per_mol_of_atoms": 0.77, "density_g_per_cm3": 12.89, "volume_Å3_per_atom": 16.58, "magnetic_order": "none", "formation_energy_with_spin_orbit_eV_per_atom": -0.42, "band_gap_with_spin_orbit_eV": 0.0, "states_at_fermi_level_with_spin_orbit_per_eV_per_atom": 0.33, "dimensions_of_bonding": 3, "is_polar": false, "nearest_neighbours_Å": {"Au–Zn": 2.74, "Sc–Au": 2.83}, "neighbours": {"Sc": "8 Au at 2.83 Å and 6 Zn (4 at 3.19 and 2 at 3.26 Å)", "Au": "6 Zn (4 at 2.74 and 2 at 2.83 Å), 2 Sc at 2.83 Å and 5 Au (1 at 3.11 and 4 at 3.19 Å)", "Zn1": "8 Au at 2.74 Å, 4 Zn at 3.19 Å and 2 Sc at 3.26 Å", "Zn2": "8 Au at 2.83 Å, 4 Sc at 3.19 Å and 2 Zn at 3.26 Å", "Zn3": "8 Au at 2.74 Å and 6 Zn (4 at 3.19 and 2 at 3.26 Å)"}, "lowest_mixture_of_other_formulas": [{"formula": "Au2Zn3", "space_group": "Cmcm", "share_of_atoms": 0.625, "formation_energy_eV_per_atom": -0.211, "structure_is_from": "Alexandria"}, {"formula": "ScAu2", "space_group": "I4/mmm", "share_of_atoms": 0.375, "formation_energy_eV_per_atom": -0.874, "structure_is_from": "the Materials Project"}], "energy_above_that_mixture_meV_per_atom": 50}, "notes_on_the_results": {"notes": ["DFT reaches this structure both by itself and after a learned potential has taken the relaxation's first steps. No distortion of lower symmetry was looked for, except any that an order of spins or orbitals brings, so the crystal may be unstable against one.", "No lower state came from starting with parallel or opposed spins."]}, "run_times": {"relaxation_and_ground_state": ["The learned potential PET-MAD, first guess at the structure, which DFT may not use (8 atoms): 16 s on 4 vCPUs (AMD EPYC).", "Our DFT code, r²SCAN single point, 10 runs: from 9 s (8 atoms, 64 k-points, spin-polarised) to 26 s (16 atoms, 128 k-points, spin-polarised, light settings) on 4 vCPUs (AMD EPYC), summing to 2.5 min.", "Our DFT code, r²SCAN single point (16 atoms, 128 k-points, spin-polarised, light settings): 12 s on 16 vCPUs (AMD EPYC).", "Our DFT code, r²SCAN relaxation, 3 runs (8 atoms): from 10 s (100 k-points, 4 steps) to 24 s (294 k-points, 8 steps) on 4 vCPUs (AMD EPYC), summing to 55 s.", "Our DFT code, r²SCAN relaxation (8 atoms, 640 k-points, 5 steps): 11 s on 16 vCPUs (AMD EPYC).", "Our DFT code, r²SCAN single point with band energies (8 atoms, 360 k-points, bands at 160 k-points): 20 s on 4 vCPUs (AMD EPYC).", "Our DFT code, r²SCAN single point with density of states (8 atoms, 245 k-points, 1,960-point k-mesh for the density of states): 14 s on 4 vCPUs (AMD EPYC).", "Our DFT code, r²SCAN+SOC single point with density of states (8 atoms, 245 k-points, 1,960-point k-mesh for the density of states): 23 s on 16 vCPUs (AMD EPYC).", "Together these used 29 vCPU-minutes."]}}